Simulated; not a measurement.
{"material": "amorphous SiO₂/largely crystalline HfO₂ with an oxide layer of Mo, at 10.9×10¹⁴ cations/cm²", "family": "thinner and thicker dipole layers between amorphous silica and largely crystalline hafnia", "design": {"dopant": "Mo", "codopant": null, "share": 50, "cations": 12}, "added_cations_1e14_per_cm2": {"Mo": 10.88}, "method": "Learned potentials made this structure. NEP89 quenched the two films, and PET-MAD relaxed them, and then, with every mass set to 25 u, melted the middle of the stack at 5000 K, held it at 3200 K for 4.5 ps, cooled it to 1400 K in 9 ps and then to 100 K, and relaxed it. r²SCAN at 500 eV (PAW, Γ point, dipole correction) then relaxed it for up to 12 steps, towards 0.12 eV/Å. Atoms tagged 0 stayed where the potentials put them, and those tagged 2 moved as one body. The undoped stacks' and crystalline oxides' values were calculated beforehand in the DFT code, with the same PAW files. A threshold shift is the vacuum step of a blank, which is the same stack with a layer of HfO₂, less this stack's. The blank's layer has as many cations as this one. What HSE06 adds to the blank is taken from a blank with eight. No cell was tested for whether bonds still join the silica to the hafnia.", "check_against_measurements": "At this dose the method failed its check. With La, Al and Y, mean shifts from the blank were 0.37 V off, where predicting no shift gives 0.29, though the three came out in the measured order. From the stack with no layer, which wasn't the check's zero, they were 0.20 V off. The measured values were interpolated or scaled from other doses, and the other elements and quantities are unchecked at this one. No measured shift was compared for Mo.", "limits": "There is no silicon channel, gate metal or fixed charge, and the layer was put at the interface by hand. The potentials have no explicit long-range electrostatics. PET-MAD's energies favour large dipoles more than r²SCAN's do, so it probably exaggerates differences between layers. The slab's free faces can set its gap. The melt's height is fixed by an assumed volume for each oxide, which the added thickness mostly repeats.", "note": "This is one small glass. Its step scatters from glass to glass by 0.6 to 1.2 V, depending on the layer, so only the mean of many is a prediction. A state's shares are as the DFT code divides it among the atoms, and another division would give other shares.", "zero_of_the_shifts": "The blank only adds HfO₂ to HfO₂, which should shift nothing, yet its vacuum step lies 0.41 ± 0.05 V from that of the stack with no layer, for an unknown cause. So the zero of these shifts is unsure by about that much, and those from the blank were mostly more negative than the measured ones.", "threshold_shift_of_all_cells_V": {"mean": -0.455, "standard_error": 0.092, "cells": 126, "mean_from_the_stack_with_no_layer": -0.041}, "r2SCAN": {"vacuum_step_hafnia_less_silica_eV": -1.911, "slab_gap_eV": 1.959, "highest_filled_state_shares": {"O": 0.95, "Si": 0.04, "Hf": 0.01, "Mo": 0.0}, "lowest_empty_state_shares": {"O": 0.38, "Si": 0.0, "Hf": 0.01, "Mo": 0.6}, "threshold_shift_V": 0.827, "largest_force_left_eV_per_angstrom": 0.108, "dopants": {"Mo": {"effective_coordination_number": 3.98, "oxygen_bond_angstrom": 1.791, "share_of_its_oxygens_on_Si": 0.14, "share_of_its_oxygens_on_Hf": 0.34}}, "Si_O_Si_bridges": 45, "oxygens_on_one_Si": 7, "O_O_bonds": 0}, "structure_from_the_learned_potentials": {"cell_angstrom": [10.5, 10.5, 33.0], "elements": "O O O Si O O Si O O Si Si Si O O Si Si O Si O Si O Si Si Si O O Si O Si O O O Si Si O O Si O O Si O O Si O O O O O O O O O O Si O Si Si O O Si O O O O O O O O Si O O O O O O O Hf Hf Hf Hf Hf Hf O Hf O Hf O O O O Hf O Hf O O O Hf O O Hf O O O O O O Hf Hf O O O O Hf Hf O O O O O O O O O O Hf O O O O O Hf Hf Hf Hf O Hf O Hf O O O O O Hf O O O O O O O O O Mo Mo Mo O O Mo O Mo O Mo O O O Mo O O O Mo O O O O Mo O Mo O O O O O O O Mo O O O Mo O O", "tags": "100100001000001110111101111100100010100001000010111100110001100001110101211222212111111212221122221122111111212121212111212221212211222212121221111111111111111111111111111111111111111111111111", "positions_angstrom": [[7.512, 6.874, 15.402], [1.394, 6.51, 7.464], [8.62, 4.161, 5.207], [0.535, 6.155, 10.87], [8.257, 10.079, 8.746], [5.277, 7.773, 5.678], [3.845, 8.242, 6.246], [9.301, 0.424, 6.645], [4.846, 8.391, 10.16], [4.896, 7.31, 8.957], [1.675, 0.043, 8.832], [8.517, 4.153, 8.335], [9.757, 8.275, 7.378], [2.667, 0.768, 7.795], [8.068, 9.966, 10.329], [6.97, 2.089, 11.29], [5.756, 1.956, 16.815], [6.628, 7.547, 6.532], [4.434, 5.89, 9.611], [2.536, 0.144, 11.881], [4.006, 2.177, 9.925], [7.286, 7.747, 12.087], [4.367, 3.67, 6.249], [4.404, 8.208, 11.724], [9.457, 10.302, 11.122], [9.965, 4.962, 11.09], [8.352, 5.007, 11.08], [0.58, 6.841, 12.359], [2.022, 5.938, 6.082], [6.277, 7.185, 8.099], [7.669, 8.438, 10.688], [3.202, 4.806, 6.115], [3.911, 0.792, 6.785], [8.727, 9.536, 7.296], [6.483, 2.643, 9.704], [3.847, 7.892, 7.85], [0.337, 6.25, 13.866], [3.892, 2.138, 5.827], [4.679, 3.568, 7.839], [0.535, 7.675, 8.185], [0.061, 2.708, 6.375], [7.86, 3.596, 11.705], [7.195, 4.681, 5.877], [7.486, 8.92, 6.465], [1.434, 8.998, 8.428], [0.747, 5.16, 5.365], [5.457, 0.716, 14.326], [3.81, 9.864, 6.004], [0.076, 7.152, 9.673], [6.944, 0.499, 10.791], [5.768, 7.952, 12.528], [3.047, 1.632, 12.249], [7.202, 4.192, 7.415], [10.064, 4.243, 6.026], [7.692, 6.185, 11.953], [3.455, 5.564, 10.883], [5.148, 2.332, 8.767], [7.341, 6.294, 5.816], [0.371, 0.977, 8.631], [4.101, 2.598, 11.49], [2.224, 0.043, 10.314], [2.702, 7.331, 5.492], [9.688, 4.899, 7.478], [8.979, 2.593, 8.451], [5.714, 4.137, 5.399], [1.916, 5.476, 10.412], [3.814, 4.189, 11.624], [8.015, 5.082, 9.535], [9.943, 1.676, 7.5], [3.53, 6.85, 11.87], [5.21, 1.019, 7.781], [3.606, 9.491, 12.262], [9.918, 0.896, 27.793], [9.538, 8.098, 18.5], [8.14, 4.348, 22.195], [1.168, 3.289, 25.777], [2.921, 4.706, 26.259], [1.168, 2.044, 27.365], [8.174, 7.288, 27.368], [9.841, 5.629, 22.377], [6.42, 4.707, 26.258], [7.969, 3.136, 23.723], [2.976, 7.327, 23.443], [8.185, 8.267, 23.644], [8.05, 1.084, 17.573], [2.735, 0.358, 22.494], [6.54, 5.294, 20.231], [8.18, 8.538, 25.786], [8.564, 1.415, 22.998], [1.17, 5.817, 25.978], [9.921, 9.952, 26.271], [1.172, 8.538, 25.785], [1.373, 3.166, 23.697], [9.892, 9.637, 24.027], [9.924, 8.585, 27.748], [2.92, 8.587, 27.741], [8.17, 2.041, 27.363], [2.918, 3.339, 27.734], [4.84, 7.032, 21.915], [6.476, 5.777, 22.297], [9.919, 3.337, 27.739], [4.669, 0.568, 25.975], [3.768, 1.976, 21.397], [9.81, 2.225, 20.718], [4.712, 10.012, 22.287], [1.056, 6.736, 22.044], [4.736, 8.396, 23.608], [8.829, 3.262, 13.76], [4.672, 5.821, 25.97], [2.255, 8.754, 16.484], [6.417, 3.338, 27.729], [9.956, 4.204, 24.061], [2.918, 9.955, 26.267], [6.594, 0.468, 22.467], [2.925, 6.144, 27.787], [6.374, 4.539, 24.148], [8.172, 0.565, 25.979], [9.904, 7.033, 23.935], [0.089, 0.012, 17.446], [2.922, 4.44, 24.091], [2.919, 0.898, 27.79], [8.243, 6.868, 22.069], [1.167, 0.566, 25.98], [4.667, 3.294, 25.775], [6.419, 9.956, 26.267], [4.916, 0.682, 19.124], [6.421, 6.144, 27.786], [5.509, 9.765, 16.797], [8.175, 3.289, 25.777], [8.172, 5.818, 25.975], [9.912, 0.171, 22.113], [4.613, 3.265, 23.632], [4.668, 2.044, 27.359], [4.673, 7.291, 27.365], [9.92, 6.142, 27.791], [9.921, 4.704, 26.263], [1.152, 9.491, 22.157], [1.171, 7.289, 27.369], [6.188, 1.967, 23.786], [6.422, 8.586, 27.739], [3.083, 1.913, 23.809], [4.671, 8.543, 25.783], [6.417, 0.898, 27.787], [1.115, 8.175, 23.668], [0.898, 1.444, 22.747], [4.028, 3.077, 14.674], [8.147, 1.514, 12.627], [3.401, 6.127, 16.989], [5.268, 4.092, 21.947], [0.891, 4.012, 21.898], [1.682, 0.763, 15.246], [3.009, 5.243, 20.66], [1.974, 2.969, 19.515], [2.899, 7.11, 15.724], [3.304, 1.688, 19.688], [9.081, 9.708, 18.489], [2.377, 0.321, 20.261], [4.679, 3.248, 19.265], [5.505, 2.29, 14.946], [8.039, 4.404, 16.888], [6.199, 3.532, 20.126], [4.262, 7.505, 14.831], [1.743, 0.022, 16.738], [6.953, 3.326, 14.436], [8.1, 8.503, 13.268], [9.318, 2.5, 15.61], [8.724, 2.918, 17.261], [0.004, 2.214, 13.115], [2.787, 1.064, 17.721], [2.875, 9.694, 24.159], [2.944, 6.758, 21.403], [1.133, 10.352, 12.632], [9.715, 10.274, 20.046], [9.927, 5.078, 20.196], [5.576, 2.334, 12.122], [8.526, 8.152, 15.052], [6.498, 9.712, 24.16], [9.898, 0.552, 12.81], [7.45, 3.106, 18.955], [1.776, 6.072, 14.613], [7.261, 9.71, 18.893], [10.199, 3.205, 18.247], [6.416, 7.216, 23.837], [10.219, 7.458, 14.832], [2.832, 7.944, 20.204], [6.158, 0.413, 17.825], [6.527, 1.935, 21.085], [8.378, 9.228, 16.415], [9.836, 4.994, 13.892], [0.263, 3.529, 20.155], [8.069, 9.596, 22.068], [9.542, 10.295, 14.295]]}, "structure_after_r2SCAN": {"cell_angstrom": [10.5, 10.5, 33.0], "elements": "O O O Si O O Si O O Si Si Si O O Si Si O Si O Si O Si Si Si O O Si O Si O O O Si Si O O Si O O Si O O Si O O O O O O O O O O Si O Si Si O O Si O O O O O O O O Si O O O O O O O Hf Hf Hf Hf Hf Hf O Hf O Hf O O O O Hf O Hf O O O Hf O O Hf O O O O O O Hf Hf O O O O Hf Hf O O O O O O O O O O Hf O O O O O Hf Hf Hf Hf O Hf O Hf O O O O O Hf O O O O O O O O O Mo Mo Mo O O Mo O Mo O Mo O O O Mo O O O Mo O O O O Mo O Mo O O O O O O O Mo O O O Mo O O", "tags": "100100001000001110111101111100100010100001000010111100110001100001110101211222212111111212221122221122111111212121212111212221212211222212121221111111111111111111111111111111111111111111111111", "positions_angstrom": [[7.601, 6.793, 15.394], [1.394, 6.51, 7.464], [8.62, 4.161, 5.207], [0.54, 6.126, 10.862], [8.257, 10.079, 8.746], [5.277, 7.773, 5.678], [3.845, 8.242, 6.246], [9.301, 0.424, 6.645], [4.843, 8.394, 10.159], [4.896, 7.31, 8.957], [1.675, 0.043, 8.832], [8.517, 4.153, 8.335], [9.757, 8.275, 7.378], [2.667, 0.768, 7.795], [8.068, 9.954, 10.329], [6.972, 2.08, 11.298], [5.808, 1.856, 16.815], [6.628, 7.547, 6.532], [4.439, 5.892, 9.618], [2.545, 0.141, 11.881], [4.011, 2.178, 9.929], [7.281, 7.726, 12.087], [4.367, 3.67, 6.249], [4.399, 8.2, 11.717], [9.454, 10.275, 11.138], [9.971, 4.932, 11.084], [8.357, 4.986, 11.084], [0.593, 6.798, 12.358], [2.022, 5.938, 6.082], [6.277, 7.185, 8.099], [7.66, 8.429, 10.694], [3.202, 4.806, 6.115], [3.911, 0.792, 6.785], [8.727, 9.536, 7.296], [6.482, 2.632, 9.713], [3.847, 7.892, 7.85], [0.366, 6.212, 13.868], [3.892, 2.138, 5.827], [4.679, 3.568, 7.839], [0.535, 7.675, 8.185], [0.061, 2.708, 6.375], [7.861, 3.58, 11.714], [7.195, 4.681, 5.877], [7.486, 8.92, 6.465], [1.434, 8.998, 8.428], [0.747, 5.16, 5.365], [5.446, 0.655, 14.321], [3.81, 9.864, 6.004], [0.089, 7.139, 9.677], [6.952, 0.49, 10.803], [5.758, 7.914, 12.521], [3.051, 1.63, 12.251], [7.202, 4.192, 7.415], [10.064, 4.243, 6.026], [7.712, 6.172, 11.961], [3.458, 5.556, 10.882], [5.148, 2.332, 8.767], [7.341, 6.294, 5.816], [0.371, 0.977, 8.631], [4.109, 2.596, 11.493], [2.22, 0.042, 10.319], [2.702, 7.331, 5.492], [9.688, 4.899, 7.478], [8.979, 2.593, 8.451], [5.714, 4.137, 5.399], [1.921, 5.44, 10.409], [3.837, 4.189, 11.634], [8.013, 5.074, 9.541], [9.943, 1.676, 7.5], [3.513, 6.85, 11.863], [5.21, 1.019, 7.781], [3.614, 9.487, 12.265], [9.887, 0.799, 27.863], [9.553, 7.996, 18.546], [8.103, 4.249, 22.261], [1.138, 3.193, 25.848], [2.89, 4.61, 26.329], [1.138, 1.947, 27.435], [8.143, 7.192, 27.438], [9.812, 5.53, 22.446], [6.39, 4.611, 26.328], [7.94, 3.044, 23.792], [2.946, 7.229, 23.53], [8.158, 8.174, 23.713], [8.069, 1.008, 17.624], [2.713, 0.263, 22.548], [6.502, 5.196, 20.297], [8.149, 8.441, 25.856], [8.536, 1.323, 23.073], [1.139, 5.72, 26.048], [9.89, 9.856, 26.341], [1.141, 8.442, 25.855], [1.35, 3.07, 23.761], [9.866, 9.549, 24.096], [9.893, 8.488, 27.818], [2.889, 8.49, 27.811], [8.139, 1.945, 27.433], [2.887, 3.242, 27.804], [4.796, 6.937, 21.992], [6.442, 5.687, 22.363], [9.888, 3.241, 27.809], [4.638, 0.472, 26.045], [3.734, 1.895, 21.458], [9.781, 2.141, 20.77], [4.689, 9.918, 22.364], [1.035, 6.639, 22.126], [4.704, 8.301, 23.682], [8.848, 3.226, 13.779], [4.641, 5.724, 26.04], [2.318, 8.679, 16.477], [6.386, 3.241, 27.799], [9.926, 4.11, 24.126], [2.887, 9.858, 26.338], [6.57, 0.375, 22.54], [2.894, 6.047, 27.857], [6.348, 4.451, 24.218], [8.141, 0.468, 26.049], [9.875, 6.942, 24.003], [0.11, -0.104, 17.498], [2.891, 4.346, 24.152], [2.888, 0.802, 27.86], [8.21, 6.77, 22.149], [1.137, 0.47, 26.05], [4.636, 3.198, 25.845], [6.388, 9.859, 26.337], [4.909, 0.564, 19.155], [6.39, 6.048, 27.856], [5.567, 9.694, 16.798], [8.145, 3.192, 25.847], [8.141, 5.721, 26.045], [9.886, 0.087, 22.174], [4.587, 3.174, 23.706], [4.637, 1.948, 27.429], [4.642, 7.194, 27.435], [9.89, 6.046, 27.861], [9.89, 4.608, 26.333], [1.117, 9.401, 22.214], [1.141, 7.193, 27.44], [6.157, 1.876, 23.846], [6.392, 8.49, 27.809], [3.059, 1.822, 23.862], [4.64, 8.446, 25.853], [6.386, 0.801, 27.858], [1.085, 8.091, 23.737], [0.875, 1.352, 22.801], [4.04, 3.016, 14.739], [8.157, 1.499, 12.641], [3.383, 6.029, 17.055], [5.249, 3.991, 22.017], [0.864, 3.901, 21.956], [1.683, 0.688, 15.278], [2.96, 5.126, 20.73], [1.933, 2.81, 19.582], [2.945, 7.0, 15.76], [3.305, 1.581, 19.75], [9.098, 9.605, 18.52], [2.44, 0.17, 20.332], [4.662, 3.128, 19.33], [5.522, 2.224, 14.952], [7.925, 4.289, 16.954], [6.186, 3.432, 20.192], [4.357, 7.324, 14.917], [1.757, -0.074, 16.76], [6.969, 3.258, 14.464], [8.078, 8.477, 13.283], [9.312, 2.473, 15.652], [8.698, 2.843, 17.305], [0.01, 2.188, 13.154], [2.788, 0.955, 17.762], [2.835, 9.606, 24.218], [2.91, 6.642, 21.48], [1.149, 10.342, 12.646], [9.684, 10.173, 20.095], [9.888, 4.995, 20.288], [5.579, 2.32, 12.141], [8.558, 8.115, 15.048], [6.475, 9.619, 24.229], [9.911, 0.523, 12.816], [7.43, 3.002, 19.02], [1.799, 6.02, 14.619], [7.271, 9.601, 18.89], [10.172, 3.201, 18.296], [6.384, 7.127, 23.905], [10.254, 7.441, 14.807], [2.794, 7.815, 20.272], [6.167, 0.332, 17.862], [6.501, 1.843, 21.157], [8.425, 9.158, 16.442], [9.858, 4.962, 13.912], [0.226, 3.446, 20.2], [8.049, 9.505, 22.133], [9.539, 10.254, 14.292]]}, "run_times": ["melt and quench of 2 cells with the learned potential PET-MAD, 64 runs (192 atoms): 2,609 to 7,186 s each on 4 vCPUs (AMD EPYC, Intel Xeon).", "r²SCAN relaxation, 127 runs (192 atoms): 134 to 1,825 s each on 16 vCPUs (AMD EPYC, Intel Xeon).", "HSE06 single point, 4 runs (192 atoms): 673 to 874 s each on 16 vCPUs (AMD EPYC)."]}